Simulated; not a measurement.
{"formula": "La2Pd3Ga4Al", "space_group": "P-4m2", "property": "orbital make-up of the electronic states", "method": {"name": "r²SCAN, with Löwdin's projections of the states", "program": "our DFT code", "known_error": "In our tests on 61 crystals, our DFT code and VASP agreed within 0.05 eV on a centre and 1 point on a share nine times in ten, but another choice of orbitals often changes a share by 10 to 60% of itself, and typically moves a centre by 0.1 eV, or by 0.3 for an early metal's d and 0.7 for a metal's p."}, "notes": ["Our DFT code projects the states on free atoms' orbitals, made orthogonal by Löwdin's method, and our own script averages over energy, so counts and shares are approximate.", "A shell's centre is the mean energy of the middle 80% of its filled states, over all its element's atoms, and its marks are the means around their 10% and 90% points. Its count includes its share of the bonds, so a formally empty shell has one too.", "Energies are from the Fermi level, and states are counted down to −12 eV, or −17 for La 5d, Ga 4s, Ga 4p and Al 3p. A shell may have gaps between its marks, so its centre is a mean and needn't be a level. Weight in a distant band can pull a mark far out, and the centre too.", "Densities of states are of both spins, and are converged to about 5%, except beside narrow peaks and in dips. Those at the Fermi level are averaged over about 0.1 eV, so beside a steep edge they take in its tail.", "The rest of the states lies in shells that aren't named, such as most elements' outer s, or in no orbital, as between the atoms. Most metals' empty p shells aren't projected on, so their neighbours' counts and shares take in part of that weight.", "The d shell of La is wide enough to take in part of the neighbours' states, so its weight in the filled states and at the Fermi level can be too high.", "The f shell of La is empty in the free atom, so its count is mixed in from other states, and its weight in the filled states and at the Fermi level depends much on the projection."], "structure": {"cell": {"a": 4.308, "c": 10.654}, "sites": [["La", "2g", 0, 0.5, 0.2551], ["Pd", "1a", 0, 0, 0], ["Pd", "2g", 0, 0.5, 0.6268], ["Ga", "1c", 0.5, 0.5, 0.5], ["Ga", "1d", 0, 0, 0.5], ["Ga", "2g", 0, 0.5, 0.863], ["Al", "1b", 0.5, 0.5, 0]], "relaxed_in": "r²SCAN", "starting_structure": "a calculated one from the Alexandria database"}, "values": {"filled_shells": {"La 5d": {"electrons_per_atom": 2.0, "centre_eV": -2.3, "lower_mark_eV": -6.6, "upper_mark_eV": -0.2}, "La 4f": {"electrons_per_atom": 0.2, "centre_eV": -1.67, "lower_mark_eV": -4.6, "upper_mark_eV": -0.2}, "Pd 4d": {"electrons_per_atom": 9.2, "centre_eV": -3.38, "lower_mark_eV": -4.7, "upper_mark_eV": -2.0}, "Ga 4s": {"electrons_per_atom": 1.1, "centre_eV": -6.51, "lower_mark_eV": -8.5, "upper_mark_eV": -1.7}, "Ga 4p": {"electrons_per_atom": 2.1, "centre_eV": -2.6, "lower_mark_eV": -6.0, "upper_mark_eV": -0.3}, "Al 3p": {"electrons_per_atom": 2.1, "centre_eV": -3.29, "lower_mark_eV": -7.3, "upper_mark_eV": -0.6}}, "states_at_the_fermi_level_per_eV_per_atom": 0.53, "mean_states_per_eV_per_atom_in_ranges_from_the_fermi_level": {"−1.5 to 0 eV": 0.54, "−0.3 to 0 eV": 0.66, "0 to 0.3 eV": 0.5, "0 to 1.5 eV": 0.4}, "shares_at_the_fermi_level_percent": {"Ga 4p": 41, "La 5d": 30, "Pd 4d": 13, "Al 3p": 4, "La 4f": 3, "Ga 4s": 2, "the rest": 6}, "states_at_the_fermi_level_per_eV_per_atom_of_its_element": {"La 5d": 0.8, "La 4f": 0.083, "Pd 4d": 0.23, "Ga 4s": 0.033, "Ga 4p": 0.55, "Al 3p": 0.22}}, "ground_state": {"method": "r²SCAN", "program": "our DFT code", "energy_above_hull_meV_per_atom": 47, "magnetic_order": "none"}, "notes_on_the_results": {"notes": ["Within 1.5 eV of the Fermi level the density of states, per eV and atom and averaged over about 0.1 eV, is highest (0.70) at −0.20 eV. Within 1.5 eV of the Fermi level it is lowest (0.30) at +1.30 eV."]}, "run_times": {"this_property": ["Our DFT code, r²SCAN single point with density of states (10 atoms, 256 k-points, 1,575-point k-mesh for the density of states): 29 s on 16 vCPUs (AMD EPYC)."]}}